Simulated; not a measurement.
{"what": "Modifying a surface, as before an etch: added I, on bare VN(100)", "coverage": "6 I atoms in the cell, which is 9.0 per nm², or 3/4 for each (1×1) cell of the unreconstructed face", "series": "The coverage changes, through 1, 2, 4, 6 and 8 in the cell.", "method": "Plane-wave PAW DFT in our DFT code, with a smooth cutoff centred on 570 eV, a shifted 4×4 mesh, a dipole correction, and Gaussian smearing of 0.2 eV, extrapolated to zero. Slabs and gases were relaxed in r²SCAN+rVV10. RPBE and rev-vdW-DF2 are single points on the r²SCAN+rVV10 structures and lattice, and of those only rev-vdW-DF2 has dispersion. The cell keeps the untreated lattice, so a modified layer can be strained. Energies have no zero-point, thermal or spin–orbit terms, and none is a barrier. Each slab's energy had a search for lower electronic states, spin-polarised ones included. Each gas is the lowest of a few shapes, in each functional's own lowest spin, which needn't be the measured ground state.", "starting_surface": "V₃₂N₃₂, over 67.0 Å². The slab was cut from the bulk crystal, with 4 atomic layers. The lowest 2 are held at the bulk's places.", "search": "Basin hopping with short anneals, on the learned potentials PET-MAD-XS and PET-MAD-S (1.6), which have no spin, tried 5,090 structures, with the added atoms on the surface, in its bonds and beneath it. The lowest structures at a neighbouring coverage (after a further search) and with other added elements were also tried here, first on a learned potential. The surface's own atoms could move, but none was added or lost. A structure didn't count if a molecule had come off, if two like added atoms had bonded, if one lay among the held atoms, or if it stood over 6 Å above the starting top. DFT calculated 4 of them and relaxed 2, with PET-MAD-S choosing the optimiser's steps. The lowest in this cell needn't be the real surface's form, nor one that it can reach.", "known_errors": "This surface's values haven't been checked against measurements. On elemental metals, r²SCAN+rVV10 overbound 14 measured adatoms by a mean 12% of their bonds (0.41 eV), and RPBE erred by 5%. Against nine measured enthalpies of reactions among main-group gases, the bare electronic energies were off by a mean 2% (0.16 eV) in r²SCAN+rVV10, 8% in RPBE, 5% in rev-vdW-DF2 and 2% in HSE06. Against four of tungsten's fluorides, which also lack spin–orbit coupling, r²SCAN+rVV10 overbound by a mean 7% (0.9 eV). Removal energies haven't been checked against measurements, and aren't etch rates. They can jump by several eV between coverages, with how well the hole heals. Of about 1,600 whose remaining atoms another calculation also reached, a fifth were over 10% lower with the rest in its lowest known form. RPBE's removal energies can be far below the others'. In one test each on Si, TiN and HfO₂, relaxing the slabs in RPBE at its own volume raised them by 1, 5 and 19% (up to 0.65 eV), which closed under a fifth of that difference. A second search, twice as hard and from another seed, ended over 0.05 eV a cell above or below the first in 3 of 78 plain overlayers, and in 33 of 76 rebuilt layers. Those 33 differed by a median 3% of the mean reaction energy (0.04 eV), and four by over 10%. On the same structures and one k-point, VASP differed from our DFT code by a mean 0.7% in both 173 reaction energies (0.01 eV) and 100 removal energies (0.03 eV). ", "doubts": ["Some of these results are doubtful; see the notes after them."], "lowest_structure_in_r²SCAN+rVV10": "The added atoms lie on the surface, and break none of its back bonds. Of the added I, 6 pairs lie only 3.04 to 3.07 Å apart, against 2.67 in I₂(g). That is beyond our limit for a bond, and they may be partly bonded or only crowded.", "reaction_energies_eV (negative is downhill)": [{"reaction": "1/2 I₂(g) → I(surface)", "mean_from_the_starting_surface": {"r²SCAN+rVV10": -1.07, "RPBE": -0.15, "rev-vdW-DF2": -0.75}, "methods_on_its_sign": "they agree", "mean_from_4_to_6_in_the_cell": {"r²SCAN+rVV10": -0.63, "RPBE": 0.37, "rev-vdW-DF2": -0.5}}, {"reaction": "I(g) → I(surface)", "mean_from_the_starting_surface": {"r²SCAN+rVV10": -2.12, "RPBE": -1.15, "rev-vdW-DF2": -1.87}, "methods_on_its_sign": "they agree"}, {"reaction": "HI(g) → I(surface) + 1/2 H₂(g)", "mean_from_the_starting_surface": {"r²SCAN+rVV10": -1.03, "RPBE": -0.11, "rev-vdW-DF2": -0.75}, "methods_on_its_sign": "they agree"}], "taking_off_an_atom": {"about": "The energy to take one atom of the surface into the gas, alone or with ligands from within 5 Å. PET-MAD-S ranked up to 12 unlike atoms that have enough within that reach, mostly with only their own and the nearest others, and DFT relaxed what the easiest of those left behind. That had no further search, so each value is an upper bound on its reaction's energy in this cell. A lone atom was taken from a modified site. Bonds and moves are net changes, since a like atom can drop into the hole. Only these products were tried.", "from_this_surface": [{"leaves_as": "VI(g)", "its_unpaired_electrons_in_r²SCAN+rVV10": 4, "energy_eV": {"r²SCAN+rVV10": 5.89, "RPBE": 3.66, "rev-vdW-DF2": 5.53}, "methods_on_the_sign": "they agree", "bonds_cut": {"V–N": 5}, "its_ligands": "It had 1 of its 1 ligand already.", "atoms_tried": 4, "largest_move_of_the_rest_Å": 1.12, "doubts": ["Some of these results are doubtful; see the notes after them."], "notes_on_the_results": {"doubts": ["It's magnetic in r²SCAN+rVV10 (34.6 μB over all atoms) but hardly or not at all in rev-vdW-DF2, so that may be r²SCAN's known excess of magnetism.", "In r²SCAN+rVV10 the program warned of: unconfirmed state.", "In RPBE the program warned of: unconfirmed state.", "In rev-vdW-DF2 the program warned of: unconfirmed state."]}}, {"leaves_as": "VI₄(g)", "its_unpaired_electrons_in_r²SCAN+rVV10": 1, "energy_eV": {"r²SCAN+rVV10": 3.09, "RPBE": -0.92, "rev-vdW-DF2": 2.55}, "methods_on_the_sign": "they disagree, though the two with dispersion agree", "bonds_cut": {"V–N": 5, "V–I": 3}, "net_bonds_gained_by_the_rest": {"V–I": 2}, "its_ligands": "It had 1 of its 4 ligands, and took 3 from other atoms.", "atoms_tried": 6, "largest_move_of_the_rest_Å": 1.48, "doubts": ["Some of these results are doubtful; see the notes after them."], "notes_on_the_results": {"doubts": ["It's magnetic in r²SCAN+rVV10 (34.3 μB over all atoms) but hardly or not at all in rev-vdW-DF2, so that may be r²SCAN's known excess of magnetism.", "In r²SCAN+rVV10 the program warned of: unconfirmed state.", "In RPBE the program warned of: unconfirmed state.", "In rev-vdW-DF2 the program warned of: unconfirmed state."]}}], "from_the_starting_surface": [{"leaves_as": "V(g)", "its_unpaired_electrons_in_r²SCAN+rVV10": 5, "energy_eV": {"r²SCAN+rVV10": 7.63, "RPBE": 6.79, "rev-vdW-DF2": 8.02}, "methods_on_the_sign": "they agree", "bonds_cut": {"V–N": 5}, "atoms_tried": 1, "largest_move_of_the_rest_Å": 0.19, "doubts": ["Some of these results are doubtful; see the notes after them."], "with_the_rest_in_its_lowest_known_form": {"about": "Another calculation reached a lower structure of the remaining atoms, by taking VBr₄ off the surface with added Br (4 in the cell). Getting there from this one may take several hops, which weren't calculated, or only another order of the spins.", "energy_eV": {"r²SCAN+rVV10": 7.47, "RPBE": 6.84, "rev-vdW-DF2": 8.05}, "doubts": ["Some of these results are doubtful; see the notes after them."], "notes_on_the_results": {"doubts": ["It's magnetic in r²SCAN+rVV10 (34.9 μB over all atoms) but hardly or not at all in rev-vdW-DF2, so that may be r²SCAN's known excess of magnetism.", "In r²SCAN+rVV10 the program warned of: unconfirmed state.", "In RPBE the program warned of: unconfirmed state.", "In rev-vdW-DF2 the program warned of: unconfirmed state."]}}, "notes_on_the_results": {"doubts": ["It's magnetic in r²SCAN+rVV10 (34.2 μB over all atoms) but hardly or not at all in rev-vdW-DF2, so that may be r²SCAN's known excess of magnetism.", "In r²SCAN+rVV10 the program warned of: unconfirmed state.", "In RPBE the program warned of: unconfirmed state.", "In rev-vdW-DF2 the program warned of: unconfirmed state."]}}]}, "the_modified_layer": {"about": "All in r²SCAN+rVV10, as means over each group. For the surface's own atoms, two numbers are the values before and after the modification. Bonds are judged by distance. A back bond joins two of the starting surface's atoms, other than H and terminal groups, and counts as broken once it's 25% longer or another atom has gone into it. ICOHP (more negative for a stronger covalent bond, and not a bond energy) and the bond order ICOBI come from our DFT code's own, still provisional projection, and compare only between bonds of the same elements. Bader's charges are left out where their basins are in doubt. Löwdin's depend on the projection, and show only trends.", "added_atoms": [{"atoms": "6 I, bonded to 1 V", "height_over_those_Å": 2.78, "Bader_charge_e": -0.2, "Löwdin_charge_e": -0.05, "I–V": {"length_Å": 2.857, "range_Å": [2.79, 2.89], "ICOHP_eV": -1.94, "ICOBI": 0.42}}], "lowest_and_highest_added_atom_over_the_starting_top_Å": [2.73, 2.78], "mean_distance_to_the_nearest_like_added_atom_Å": {"I": 3.05}, "the_surface's_atoms": [{"atoms": "6 V, bonded to 1 I of the added atoms", "rise_Å": 0.18, "Bader_charge_e": [1.7, 1.71], "change_of_Löwdin_charge_e": -0.02, "size_of_the_Hirshfeld_moment_μB": [1.0, 1.27], "back_bonds_an_atom": {"before": 5.0, "kept": 5.0}, "kept_back_bonds": {"to": "N", "length_Å": [2.034, 2.064], "ICOHP_eV": [-3.52, -3.24], "ICOBI": [0.566, 0.492]}}], "broken_back_bonds_in_the_cell": 0, "the_cell's_net_and_summed_absolute_moments_μB": {"before": [5.45, 36.8], "after": [0.2, 38.0]}}, "levels_eV": {"work_function_before_and_after": {"r²SCAN+rVV10": [3.64, 5.0], "RPBE": [3.5, 4.58], "rev-vdW-DF2": [4.04, 4.86]}, "its_change": {"r²SCAN+rVV10": 1.35, "RPBE": 1.08, "rev-vdW-DF2": 0.82}}, "other_structures": {"others_that_r²SCAN+rVV10_relaxed_to_within_0.01_to_0.2_eV_a_cell": 0, "some_with_other_sites_or_bonds (which needn't be the next lowest)": [{"r²SCAN+rVV10_energy_above_this_one_eV_a_cell": 1.51, "added_atoms": "4 I bonded to 2 V; 2 I bonded to 1 V. Broken bonds of the surface's own: 4."}]}, "structure": {"about": "Relaxed in r²SCAN+rVV10, in Cartesian Å, and without its 32 deepest atoms.", "cell": [[8.183, 0.0, 0.0], [0.0, 8.183, 0.0], [0.0, 0.0, 26.0]], "added": ["I 4.09 0.00 11.13", "I 0.00 0.00 11.13", "I 1.48 5.53 11.09", "I 6.71 2.66 11.09", "I 5.57 5.51 11.08", "I 2.62 2.68 11.08"], "others": ["V 4.09 0.00 8.34", "V 8.18 8.18 8.33", "N 6.13 0.00 8.33", "N 2.05 8.18 8.32", "V 6.17 2.08 8.31", "V 2.01 6.11 8.31", "V 6.11 6.10 8.31", "V 2.07 2.08 8.30", "N 4.07 6.14 8.28", "N 4.11 2.05 8.28", "N 8.16 6.12 8.26", "N 0.02 2.07 8.26", "V 4.09 4.09 8.22", "N 2.03 4.09 8.21", "N 6.15 4.09 8.21", "V 0.00 4.09 8.08", "V 6.13 0.00 6.26", "V 2.05 8.18 6.26", "V 4.09 6.16 6.23", "V 4.10 2.03 6.23", "V 8.18 6.19 6.22", "V 0.01 2.00 6.22", "N 4.09 8.18 6.20", "N 8.18 4.09 6.19", "V 2.08 4.09 6.19", "N 6.14 2.04 6.19", "V 6.11 4.09 6.19", "N 2.04 6.14 6.19", "N 2.05 2.04 6.19", "N 6.14 6.14 6.19", "N 8.18 8.18 6.18", "N 4.09 4.09 6.17"]}, "notes_on_the_results": {"doubts": ["It's magnetic in r²SCAN+rVV10 (38.0 μB over all atoms) but hardly or not at all in rev-vdW-DF2, so that may be r²SCAN's known excess of magnetism.", "In r²SCAN+rVV10 the program warned of: unconfirmed state.", "In RPBE the program warned of: unconfirmed state.", "In rev-vdW-DF2 the program warned of: unconfirmed state.", "Of the starting surface: It's magnetic in r²SCAN+rVV10 (36.8 μB over all atoms) but hardly or not at all in rev-vdW-DF2, so that may be r²SCAN's known excess of magnetism.", "Of the starting surface: In r²SCAN+rVV10 the program warned of: unconfirmed state.", "Of the starting surface: In RPBE the program warned of: unconfirmed state.", "Of the starting surface: In rev-vdW-DF2 the program warned of: unconfirmed state."]}, "run_times": ["r²SCAN+rVV10 relaxation of the starting surface in our DFT code, with other functionals' single points (64 atoms): 5,488 s on 16 vCPUs (AMD EPYC).", "r²SCAN+rVV10 relaxations of a gas in our DFT code, with other functionals' single points, 7 runs (1 to 5 atoms): 29 to 3,846 s each on 8 vCPUs (AMD EPYC, AMD EPYC 9755).", "relaxations with the treatment undone, on the learned potential PET-MAD-S (1.6): 33 s on 32 vCPUs (Intel Xeon 6975P-C).", "r²SCAN+rVV10 relaxations of the surfaces that products leave behind, in our DFT code, with other functionals' single points, 2 runs (63 to 65 atoms): 2,286 to 8,670 s each on 32 vCPUs (AMD EPYC, Intel Xeon 6975P-C).", "basin hopping on the learned potentials PET-MAD-XS and PET-MAD-S (1.6), 3 runs (70 atoms): 803 to 941 s each on 16 vCPUs (AMD EPYC).", "r²SCAN+rVV10 relaxations of a coverage's candidates in our DFT code, with other functionals' single points (70 atoms): 4,779 s on 32 vCPUs (AMD EPYC).", "relaxations with a learned potential, and not DFT, 2 runs (70 atoms): 2 to 3 s each on one shared H100.", "a look for atoms to remove, on the learned potential PET-MAD-S (1.6): 64 s on 32 vCPUs (AMD EPYC 9755)."]}